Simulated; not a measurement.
{"formula": "Li3Ni2PtO6", "space_group": "C2/m", "property": "magnetocrystalline anisotropy and orbital moments", "method": {"name": "r²SCAN with spin–orbit coupling, by second variation with a local stand-in for r²SCAN's exchange–correlation kernel in the spins' response", "program": "dft", "known_error": "On 20 ferromagnetic metals in our tests, given their measured structures and orders, it had the measured easy direction for 15 and the anisotropy constant within a factor of two for 10, but another order can reverse its sign."}, "notes": ["The finest k-mesh has 3,136 points, with 70 empty bands and a smearing of 0.1 eV.", "An element's sites are numbered as they come in the structure.", "The remaining notes are on the crystal's structure and ground state.", "r²SCAN+U can choose the wrong magnetic order, or give one to a crystal that really has none."], "caution": "The crystal's structure or ground state is in some doubt; see the notes after the results.", "structure": {"cell": {"a": 5.151, "b": 8.906, "c": 5.046, "beta": 110.12}, "sites": [["Li", "2a", 0, 0, 0], ["Li", "4g", 0, 0.3301, 0], ["Ni", "4h", 0, 0.167, 0.5], ["Pt", "2d", 0, 0.5, 0.5], ["O", "4i", 0.2509, 0, 0.729], ["O", "8j", 0.2404, 0.3367, 0.7328]], "relaxed_in": "r²SCAN+U (U = 2.4 eV on Ni)", "starting_structure": "a calculated one from the Alexandria database"}, "values": {"anisotropy_constant_MJ_per_m3": null}, "ground_state": {"method": "r²SCAN+U", "program": "dft", "energy_above_hull_meV_per_atom": 4, "magnetic_order": "ferromagnetic"}, "notes_on_the_results": {"notes": ["None of the figures below is given as a value, since it is an oxide or a halide that comes out as a metal, which is often false and then spoils the anisotropy.", "Spin–orbit coupling is added to the collinear state by second variation. In r²SCAN the spin moments within atomic spheres are Ni 1.40, Pt −0.10, O2 0.05 μB. This calculation leaves out the U, so its moments and gap differ from the ground state's. The net spin moment gives μ₀M = 0.32 T.", "The easiest direction comes out as [−0.78 0 1]. Spins along b cost 0.065 meV per magnetic atom more, and along [1 0 0.92], the hardest, 0.284. The barrier between the first two is K = 0.192 MJ/m³, to within about 0.371 from the k-points and their smearing.", "Orbital moments within atomic spheres, in second variation, with the spins along [−0.78 0 1] and then along b, and positive where parallel to the atom's spin: Ni 0.062 and 0.066; Pt 0.055 and 0.048; O1 −0.004 and −0.003; O2 −0.002 and −0.002 μB.", "The remaining notes are on the crystal's structure and ground state.", "The ground state's Fermi level lies about 0.3 eV below a gap of about 2.4 eV, with 1 hole between them for every 12 atoms.", "The crystal comes out as a metal with its U, which suits insulators: a U favours moments, and an order of charges or orbitals that would open a gap can be missed."]}, "run_times": {"this_property": ["r²SCAN single point with force-theorem magnetic anisotropy, 2 runs (12 atoms, 392 k-points, spin-polarised): 57 s and 4.6 min (3,136-point k-mesh for the non-self-consistent bands) on 16 vCPUs (Intel Xeon).", "pymatgen, Ewald sums of magnetic dipoles: 1 s on 4 vCPUs (Intel Xeon).", "Together these used 88 vCPU-minutes."]}}